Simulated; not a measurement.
{"formula": "Li4Sc3NpTe8", "space_group": "R-3m", "property": "effective masses", "method": {"name": "r²SCAN+rVV10 without spin–orbit coupling or phonons, as the bare bands' conductivity masses, averaged over each edge's carriers at 300 K", "program": "The DFT code and BoltzTraP2 26.3.1", "known_error": "We have no test on magnets or on f bands, whose masses depend strongly on the functional."}, "notes": ["A carrier's mass is the harmonic mean over directions.", "The distance to the next band is the least at one k-point, among the states within 0.1 eV of the edge.", "A density-of-states mass is that of one band with both spins which would hold as many carriers.", "Spin–orbit coupling splits a degenerate valence top, and can make the holes' density-of-states mass lighter.", "The moments are held in their order, which a real crystal may have lost at 300 K. Another order, even of nearly the same energy, can halve or double a heavy mass.", "The calculated cell is nearly 4 copies of a smaller one. That folds the bands, so the next band can be the same one, brought from another wavevector.", "In reality an actinide's 5f bands are much changed by spin–orbit coupling and by correlation, which are left out, so the figures for any edge that is made of them are only a rough guide.", "The remaining notes are on the crystal's structure and ground state.", "A partly filled 5f shell has several states in r²SCAN, and a calculation can end in one that is up to 0.1 eV per atom above the lowest, with another gap and another ranking of the magnetic orders.", "The ground state's moments on neptunium are the spins alone, without the orbital moments that spin–orbit coupling brings. The real moments on neptunium, and their order, may be quite different, or they may vanish.", "The ground state's two gaps alone don't show whether spin–orbit coupling has inverted the bands.", "With spin–orbit coupling a gap in r²SCAN+rVV10 is usually too narrow, unless the bands are inverted, so it needn't be nearer the real one than the gap without.", "r²SCAN+rVV10 can choose the wrong magnetic order, or give one to a crystal that really has none."], "caution": "Some of these results are doubtful; see the notes after them.", "structure": {"cell": {"a": 8.451, "c": 20.804}, "sites": [["Li", "3a", 0, 0, 0], ["Li", "9e", 0.5, 0, 0], ["Sc", "9d", 0.5, 0, 0.5], ["Np", "3b", 0, 0, 0.5], ["Te", "6c", 0, 0, 0.247], ["Te", "18h", 0.1588, 0.8412, 0.0834]], "relaxed_in": "r²SCAN+rVV10", "starting_structure": "a calculated one from the Alexandria database"}, "values": {"electron_mass_mₑ": 0.48, "electron_masses_by_direction_mₑ": {"in the ab plane": 0.41, "along c": 0.76}, "electron_density_of_states_mass_mₑ": 0.8, "effective_density_of_conduction_states_at_300_K_per_cm3": 1.8e+19, "distance_to_the_next_conduction_band_of_its_spin_eV": 0.0, "distance_to_the_conduction_bottom_of_the_other_spin_eV": 0.11, "hole_mass_mₑ": 0.42, "hole_masses_by_direction_mₑ": {"in the ab plane": 0.28, "along c": 13}, "hole_density_of_states_mass_mₑ": 1.3, "effective_density_of_valence_states_at_300_K_per_cm3": 3.6e+19, "distance_to_the_next_valence_band_of_its_spin_eV": 0.0, "distance_to_the_valence_top_of_the_other_spin_eV": 0.64}, "ground_state": {"method": "r²SCAN+rVV10", "program": "dft", "energy_above_hull_meV_per_atom": 26, "magnetic_order": "ferromagnetic", "kind_of_order_is_decided_in_this_method": false}, "notes_on_the_results": {"notes": ["Spin–orbit coupling, which is left out, takes much of r²SCAN+rVV10's gap, so the real masses may be far from these, and even several times lighter.", "Three bands of one spin meet at the conduction bottom, to within 5 meV.", "Two bands of one spin meet at the valence top, to within 5 meV.", "The gap of these bands, 0.33 eV, is well under HSE06's, 0.94, so a light band's mass is probably too light.", "The remaining notes are on the crystal's structure and ground state.", "The magnetic order is undecided, since the states that were compared may fill their orbitals differently.", "In r²SCAN+rVV10, a gap as narrow as this crystal's is often half the real one, or less."]}, "run_times": {"this_property": ["r²SCAN+rVV10 single point with band energies, 6 runs (16 atoms, 8×8×8 k-mesh, spin-polarised): from 3.2 min (bands at 19 k-points) to 5.1 min (bands at 320 k-points) on 16 vCPUs (Intel Xeon), summing to 25 min.", "BoltzTraP2, band interpolation and Boltzmann transport (16 atoms, 8 bands, 593 irreducible k-points): 13 s on 4 vCPUs (AMD EPYC).", "Together these used 6.7 vCPU-hours."]}}